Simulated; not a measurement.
{"reaction": "[Ga(H₂O)₆]³⁺ + CH₄N₂S ⇌ [Ga(CH₄N₂S)(H₂O)₅]³⁺ + H₂O", "what": "Binding of CH₄N₂S, to give Ga(III) with 1 × thiourea, at a net charge of +3", "ligand": {"name": "thiourea", "as_a_neutral_molecule": "CH₄N₂S", "SMILES_without_its_movable_protons,_and_with_its_donors_numbered": "NC(N)=[S:1]"}, "about": "An equilibrium in water at 25 °C and infinite dilution, of the sort that decides what wet etches, cleans and polishes dissolve and keep in solution. A complex here has one central atom, and is given in its lowest form found, with whatever number of bound waters that has. Ions and ligands are crossed to fill series, so many of these species would really precipitate, polymerise or react further, or form too slowly to be seen, and none of that is considered.", "series": ["Binding of CH₄N₂S, to give M(III) with 1 × thiourea, at a net charge of +3", "Binding of L, with a charge of 0, to give Ga(III) with 1 × L, at a net charge of +3", "Binding of CH₄N₂S, to give Ga(III) with n × thiourea, at a net charge of +3"], "method": {"solvent": "There are two models of the water, both inside a continuum. The fuller one gives each solute 12 explicit outer waters, beyond any that are bound to its centre. The other has no outer waters. The continuum has no hydrogen bonds, and hydrates small or highly charged ions too weakly, so without outer waters a reaction that neutralises charge is often too favourable by many powers of ten.", "structures": "The learned potential OrbMol-v2, with a cheap continuum and corrections from DFT, searched the number of bound waters, the donors, the protons' places, the shape and the conformation. The lowest forms were then relaxed in B3LYP-D4 by PySCF, in C-PCM water with SMD's radii, with def2-SVP on H to F, def2-TZVP on heavier atoms (less the main groups' f functions), and diffuse functions on N, chalcogens and halogens. They were ranked by their free energy in ωB97M-V, the main method, less 8 kJ/mol for each bound water, which is our estimate of its gain from outer waters. The lowest was given outer waters, as were any close second and any likely form with one or two more bound waters, which may last only among outer ones. The lowest of those was then taken, by that method and the potential's vibrations, or by DFT's own where those were in doubt. It's used in every method. The model with no outer waters uses the form from which that cluster was begun, which needn't be its own lowest. Except under its clusters, a species is described below as it is with no outer waters.", "outer_waters": "The learned potential searched about 250 arrangements of the outer waters on that form, and B3LYP-D4 relaxed the whole of the likeliest cluster in which the solute keeps its protons and ligands. Its vibrations are from one-sided differences of DFT's forces, less the potential's estimate of their anharmonic error. A solute X has the chemical potential of X(H₂O)₁₂, less that of (H₂O)₁₂ at a twelfth of the liquid's concentration. One minimum so stands for the liquid's many arrangements. Bound waters may come off as it relaxes, which leaves more than 12 outer ones, and those further ones are subtracted at water's own chemical potential. The solute's conformation isn't searched again among the waters, so it may keep an inner hydrogen bond that they would really open. A free ligand, or an ion with only water's ligands, usually has the mean of two or three independent searches. Any CCSD(T) value with outer waters is ωB97M-V's, plus what CCSD(T) changes in the reaction without them, in which each proton is for this counted as H₃O⁺ less H₂O. There is none if a species has another form among the waters.", "free_energies": "All methods share the terms for nuclear motion: a rigid rotor with B3LYP-D4's unscaled harmonic vibrations, from differences of its forces, with Grimme's free-rotor entropy for modes under about 100 cm⁻¹. Small imaginary wavenumbers, which waters' nearly free turns often give, count as real. The terms include the spin's multiplicity and the symmetry number, which for a complex and its clusters is that of its donors on the nearest ideal polyhedron, halved if it's chiral and its ligand isn't. A linear complex has the whole molecule's, if that is larger. Other forms, conformers and orbital degeneracy aren't counted. Solutes are at 1 mol/L, and water is the pure liquid.", "energies": "Final energies are single points by PySCF, in the def2-TZVPD basis with density fitting, in SMD's continuum of water at 25 °C, with SMD18's radii for Br and I and at least 2 Å for each metal. Elements past Kr have def2's scalar-relativistic core potentials, and there is no other relativity, no spin–orbit coupling and no counterpoise correction. The second continuum is C-PCM, with 1.2 times the van der Waals radii (1.32 Å for H, and at least 2.4 Å for metals) and no surface tensions. The values in a vacuum are on the same structures. There most ions with two or more negative charges don't bind their last electrons, which only the basis holds in. CCSD(T) is a composite estimate of its basis limit in a vacuum, with ωB97M-V's solvation energy added: Hartree–Fock in quadruple zeta, MP2's correlation extrapolated from triple and quadruple zeta (both by PySCF), and Psi4's DLPNO-CCSD(T) less its local MP2 in triple zeta, with its normal cut-offs, but for a tight one on pairs and looser ones on triples. The bases are jun-cc-pV(n+d)Z for H, B to F and Al to Cl, cc-pwCVnZ for the d block, and aug-cc-pwCVnZ less its highest diffuse shell for the heavier p block, with core potentials from Cu on. The d block's outer cores and the heavier p block's d shells are correlated, and other cores are frozen. On 14 small reactions of ours, the local approximation was 0.014 eV (0.6% of their mean size) from canonical CCSD(T) on average, and at most 0.04 eV (3%), and bound every complex a little too weakly.", "water": "With outer waters, a water molecule's chemical potential is the step from (H₂O)₁₂ to (H₂O)₁₃, by the means of about 16 searches of each. Without them, it's that of one molecule in the continuum, at 55.34 mol/L.", "properties": "Charges, spins and Wiberg's bond orders are of ωB97M-V's orbitals in SMD, in intrinsic atomic orbitals that are built on the free atoms' Hartree–Fock orbitals. The frontier levels are that calculation's too, where the lowest empty one is often a diffuse state, and the dipole is about the centre of mass.", "tests": "Of 464 species that were searched again with twice the starts, 13 came out over 14 kJ/mol lower with outer waters, which is 2.5 powers of ten in a constant, and 13 as much higher. The largest fall was 25 kJ/mol. Of 925 searches of outer waters on ions that had several, 1 ended over 25 kJ/mol above their middle one, or the lower of two. Such a stray is left out, but wouldn't be noticed in a complex with a ligand, which nearly always has only one. In 189 reactions with no outer waters, ωB97M-V/def2-QZVPPD was 2.9 kJ/mol from the main method on average (4.2% of their free energies' mean size). In 189 reactions with no outer waters, ωB97M-V by Psi4 was 0.9 kJ/mol from the main method on average (1.3% of their free energies' mean size).", "runs": "The runs below include those on rival forms, whose warnings needn't apply to the forms that are used."}, "doubts": ["Some of these results are doubtful; see the notes after them."], "results": [{"model": "with 12 outer waters", "equation": "[Ga(H₂O)₆]³⁺ + CH₄N₂S ⇌ [Ga(CH₄N₂S)(H₂O)₅]³⁺ + H₂O", "known_error": "Against 553 binding constants that were measured, or follow from measured constants, ωB97M-V's values with 12 outer waters were 2.5 powers of ten off on average (50% of their mean size), with a mean error of +1.8. The other methods' average misses were: PBE0-D3(BJ) 3.3, r²SCAN-D4 2.9, CCSD(T) 2.5 (on 131). Between like-charged cases that differ only in the ion or the ligand, the 2741 changes were off by 67% of their measured mean size, and 92% of the 1754 of a power of ten or more had the right sign. Within one oxidation state, the 2708 changes were off by 67% of their measured mean size, and 92% of the 1736 of a power of ten or more had the right sign. The check of ωB97M-V, whose marks were 2 powers of ten, 50% and 85%, was missed. For the 270 with a ligand that we class, like this one, as binding by one donor, the mean error was +0.3, with a standard deviation of 1.9. For the 7 with this ion, the mean error was +3.3, with a standard deviation of 3.2. Too few have this case's charges or this ligand to give an error for those.", "scatter": "Independent searches of one solute's outer waters scatter by about 6 kJ/mol, which here is a standard deviation of about 1.3 in the value.", "log₁₀ K of binding": {"ωB97M-V": -2.4, "PBE0-D3(BJ)": -2.5, "r²SCAN-D4": -3.4, "CCSD(T)": -2.2}, "agreement": "The 4 methods agree in sign, and span 1.2, or 50% of ωB97M-V's value. They share the structures and the model of the water, whose errors aren't in that spread."}, {"model": "with no outer waters", "equation": "[Ga(H₂O)₆]³⁺ + CH₄N₂S ⇌ [Ga(CH₄N₂S)(H₂O)₅]³⁺ + H₂O", "known_error": "Against 553 binding constants that were measured, or follow from measured constants, ωB97M-V's values with no outer waters were 9.3 powers of ten off on average (185% of their mean size), with a mean error of +9.3. The other methods' average misses were: PBE0-D3(BJ) 10.0, r²SCAN-D4 10.1, LC-ωPBE-D3(BJ) 10.4, CCSD(T) 9.1 (on 188). Between like-charged cases that differ only in the ion or the ligand, the 2741 changes were off by 121% of their measured mean size, and 93% of the 1754 of a power of ten or more had the right sign. Within one oxidation state, the 2708 changes were off by 120% of their measured mean size, and 93% of the 1736 of a power of ten or more had the right sign. The check of ωB97M-V, whose marks were 2 powers of ten, 50% and 85%, was missed. For the 270 with a ligand that we class, like this one, as binding by one donor, the mean error was +6.9, with a standard deviation of 5.1. For the 7 with this ion, the mean error was +16.2, with a standard deviation of 8.6. Too few have this case's charges or this ligand to give an error for those.", "log₁₀ K of binding": {"ωB97M-V": -1.0, "PBE0-D3(BJ)": 0.2, "r²SCAN-D4": -1.0, "LC-ωPBE-D3(BJ)": 0.4, "CCSD(T)": -0.8}, "agreement": "The 5 methods differ in sign, and span 1.4, or 140% of ωB97M-V's value. They share the structures and the model of the water, whose errors aren't in that spread.", "in_another_continuum": {"ωB97M-V in C-PCM": 0.8}}], "free_energy's_parts_kJ_per_mol": {"ωB97M-V energy in a vacuum": -203.3, "ωB97M-V SMD solvation": 190.0, "B3LYP-D4 nuclear motion, with spin and symmetry": 18.9, "total with no outer waters": 5.7, "ωB97M-V change to the model with outer waters": 7.9, "total with 12 outer waters": 13.6}, "species": [{"species": "[Ga(H₂O)₆]³⁺", "spin": "singlet", "coordination_number": 6, "shape": "octahedral", "bonds_to_the_centre": [{"donor": "H₂O", "B3LYP-D4_lengths_Å": [1.991, 1.992, 1.993, 1.997, 1.997, 1.997], "ωB97M-V_bond_orders": [0.4, 0.4, 0.4, 0.41, 0.41, 0.41]}], "ωB97M-V_charges_e": {"Ga": 1.45, "H₂O, on average": 0.26}, "most_positive_proton": {"on": "O", "ωB97M-V_charge_e": 0.459, "B3LYP-D4_bond_length_Å": 0.974}, "ωB97M-V_levels_eV": {"highest filled": -13.334, "lowest empty": 0.024}, "ωB97M-V_dipole_D": 5.44, "ωB97M-V_SMD_solvation_energy_kJ_per_mol": -2002.0, "CCSD_T1_diagnostic": 0.0099, "B3LYP-D4_zero_point_energy_kJ_per_mol": 399.4, "symmetry_number": 24, "searched": {"relaxations by the learned potential": 264, "constitutions ranked by DFT": 7, "forms that DFT began to relax": 4}, "its_clusters_with_outer_waters": [{"hydrogen_bonds_given_to_the_outer_waters": 12, "hydrogen_bonds_taken_from_them": 1, "ωB97M-V_charge_on_them_e": 1.03, "B3LYP-D4_bonds_to_the_centre_Å": {"H₂O": [1.981, 1.985, 1.989, 1.994, 2.031, 2.034]}, "ωB97M-V_chemical_potential_less_that_with_no_outer_waters_kJ_per_mol": -91.6}, {"hydrogen_bonds_given_to_the_outer_waters": 12, "hydrogen_bonds_taken_from_them": 2, "ωB97M-V_charge_on_them_e": 1.04, "B3LYP-D4_bonds_to_the_centre_Å": {"H₂O": [1.981, 1.982, 1.991, 1.997, 2.013, 2.026]}, "ωB97M-V_chemical_potential_less_that_with_no_outer_waters_kJ_per_mol": -92.7}, {"hydrogen_bonds_given_to_the_outer_waters": 12, "hydrogen_bonds_taken_from_them": 1, "ωB97M-V_charge_on_them_e": 1.04, "B3LYP-D4_bonds_to_the_centre_Å": {"H₂O": [1.988, 1.988, 1.991, 1.993, 2.008, 2.031]}, "ωB97M-V_chemical_potential_less_that_with_no_outer_waters_kJ_per_mol": -103.5}]}, {"species": "CH₄N₂S", "spin": "singlet", "most_positive_proton": {"on": "N", "ωB97M-V_charge_e": 0.351, "B3LYP-D4_bond_length_Å": 1.014}, "ωB97M-V_most_negative_donor's_charge_e": -0.47, "ωB97M-V_levels_eV": {"highest filled": -8.419, "lowest empty": 1.038}, "ωB97M-V_dipole_D": 8.15, "ωB97M-V_SMD_solvation_energy_kJ_per_mol": -62.2, "CCSD_T1_diagnostic": 0.0156, "B3LYP-D4_zero_point_energy_kJ_per_mol": 157.9, "symmetry_number": 2, "searched": {"relaxations by the learned potential": 88, "constitutions ranked by DFT": 1, "forms that DFT began to relax": 2}, "its_clusters_with_outer_waters": [{"hydrogen_bonds_given_to_the_outer_waters": 1, "hydrogen_bonds_taken_from_them": 2, "ωB97M-V_charge_on_them_e": -0.07, "ωB97M-V_chemical_potential_less_that_with_no_outer_waters_kJ_per_mol": 8.3}, {"hydrogen_bonds_given_to_the_outer_waters": 2, "hydrogen_bonds_taken_from_them": 2, "ωB97M-V_charge_on_them_e": -0.05, "ωB97M-V_chemical_potential_less_that_with_no_outer_waters_kJ_per_mol": 14.5}, {"hydrogen_bonds_given_to_the_outer_waters": 3, "hydrogen_bonds_taken_from_them": 3, "ωB97M-V_charge_on_them_e": -0.05, "ωB97M-V_chemical_potential_less_that_with_no_outer_waters_kJ_per_mol": 12.9}]}, {"species": "[Ga(CH₄N₂S)(H₂O)₅]³⁺", "spin": "singlet", "coordination_number": 6, "shape": "octahedral", "opposite_each_other": ["H₂O and H₂O", "H₂O and H₂O", "H₂O and S of CH₄N₂S"], "bonds_to_the_centre": [{"donor": "S of CH₄N₂S", "B3LYP-D4_lengths_Å": [2.347], "ωB97M-V_bond_orders": [0.74]}, {"donor": "H₂O", "B3LYP-D4_lengths_Å": [2.027, 2.028, 2.035, 2.037, 2.049], "ωB97M-V_bond_orders": [0.39, 0.39, 0.38, 0.38, 0.37]}], "ωB97M-V_charges_e": {"Ga": 1.21, "CH₄N₂S": 0.54, "H₂O, on average": 0.25}, "most_positive_proton": {"on": "O", "ωB97M-V_charge_e": 0.457, "B3LYP-D4_bond_length_Å": 0.975}, "ωB97M-V_levels_eV": {"highest filled": -10.059, "lowest empty": 0.044}, "ωB97M-V_dipole_D": 13.52, "ωB97M-V_SMD_solvation_energy_kJ_per_mol": -1843.4, "CCSD_T1_diagnostic": 0.0121, "B3LYP-D4_zero_point_energy_kJ_per_mol": 499.9, "symmetry_number": 4, "searched": {"relaxations by the learned potential": 132, "constitutions ranked by DFT": 5, "forms that DFT began to relax": 7}, "B3LYP-D4_harmonic_wavenumbers_cm⁻¹": "39 72 88 98 119 144 150 152 170 177 183 190 194 204 220 246 254 273 324 339 385 395 409 434 454 457 473 490 498 508 510 516 567 610 695 708 714 722 759 774 785 1066 1115 1407 1530 1580 1594 1595 1604 1608 1610 1637 3497 3532 3622 3660 3694 3704 3707 3709 3719 3765 3777 3780 3780 3788", "B3LYP-D4_atoms_Å": "Ga 0.000 0.000 0.000; N -2.759 -1.557 3.128; C -2.168 -0.616 2.401; N -1.739 0.501 2.969; S -2.063 -0.891 0.676; H -2.953 -1.414 4.118; H -3.040 -2.438 2.708; H -1.792 0.624 3.979; H -1.337 1.252 2.410; O -0.453 1.893 0.638; O 1.736 0.723 -0.777; O -0.787 0.325 -1.850; O 0.630 -1.799 -0.691; O 1.009 -0.306 1.733; H 2.439 0.953 -0.144; H -0.233 0.068 -2.610; H -1.117 2.378 0.113; H 1.548 -1.839 -1.015; H 1.322 0.478 2.219; H 0.499 -2.578 -0.121; H 1.765 -0.917 1.668; H 1.656 1.474 -1.392; H -1.113 1.224 -2.036; H 0.302 2.500 0.756", "its_clusters_with_outer_waters": [{"hydrogen_bonds_given_to_the_outer_waters": 13, "hydrogen_bonds_taken_from_them": 0, "ωB97M-V_charge_on_them_e": 0.95, "B3LYP-D4_bonds_to_the_centre_Å": {"S of CH₄N₂S": [2.401], "H₂O": [2.013, 2.014, 2.028, 2.028, 2.032]}, "ωB97M-V_chemical_potential_less_that_with_no_outer_waters_kJ_per_mol": -85.1}], "the_first_cluster's_B3LYP-D4_atoms_Å": "Ga 0.000 0.000 0.000; N -2.120 -1.640 3.294; C -2.098 -0.696 2.362; N -2.219 0.582 2.702; S -1.985 -1.168 0.680; H -2.152 -1.370 4.279; H -1.895 -2.610 3.053; H -2.174 0.840 3.690; H -2.065 1.297 1.993; O -0.754 1.812 0.511; O 1.664 0.933 -0.698; O -0.724 0.117 -1.875; O 0.862 -1.763 -0.512; O 0.938 -0.145 1.776; H 2.312 1.158 0.018; H -0.059 -0.098 -2.600; H -1.198 2.230 -0.275; H 1.691 -1.702 -1.059; H 0.780 0.441 2.571; H 1.071 -2.316 0.284; H 1.067 -1.077 2.080; H 1.474 1.798 -1.148; H -1.096 1.018 -2.072; H -0.042 2.467 0.799; O 3.001 -1.602 -2.135; H 3.712 -1.009 -1.844; H 3.439 -2.431 -2.387; O -1.374 0.239 5.549; H -0.560 0.609 5.139; H -1.525 0.770 6.344; O 1.119 3.443 -1.606; H 1.137 3.806 -0.697; H 1.774 3.949 -2.111; O 1.211 -2.819 1.949; H 2.019 -3.277 2.226; H 0.453 -3.388 2.231; O 3.290 1.819 1.286; H 3.383 1.219 2.042; H 4.189 2.123 1.081; O 1.004 -0.539 -3.759; H 1.325 0.217 -4.274; H 1.793 -0.885 -3.285; O 1.094 3.548 1.210; H 1.908 3.021 1.366; H 0.779 3.836 2.095; O -0.013 3.933 3.711; H -0.972 4.081 3.684; H 0.323 4.554 4.377; O -1.013 -4.264 2.645; H -0.920 -4.905 3.368; H -1.379 -4.773 1.904; O 0.711 1.283 4.003; H 0.460 2.234 3.911; H 1.590 1.289 4.412; O -1.510 2.661 -1.902; H -2.260 3.181 -2.283; H -0.679 3.163 -2.040; O -3.665 3.985 -2.926; H -3.510 4.388 -3.795; H -3.969 4.719 -2.369"}], "notes_on_the_results": {"doubts": ["CH₄N₂S: In a cluster with outer waters: It has an imaginary wavenumber of 118i cm⁻¹, which was counted as real, so it may not be a minimum."]}, "run_times": ["a search by a learned potential (OrbMol-v2, with a cheap continuum), with single points by B3LYP-D4 in C-PCM water in PySCF, 3 runs (3 to 22 atoms): 18 to 231 s each on 8 vCPUs (AMD EPYC).", "relaxation of the likeliest forms by B3LYP-D4 in C-PCM water, in PySCF, 2 runs (19 to 24 atoms): 287 to 738 s each on 8 vCPUs (AMD EPYC).", "a search by a learned potential (OrbMol-v2, with a cheap continuum), with single points and forces by B3LYP-D4 in C-PCM water in PySCF, 2 runs (22 to 24 atoms): 124 to 341 s each on 8 vCPUs (AMD EPYC, Intel Xeon).", "relaxation of the likeliest forms by B3LYP-D4 in C-PCM water, in PySCF, 2 runs (3 to 8 atoms): 17 to 31 s each on 4 vCPUs (AMD EPYC).", "vibrations by B3LYP-D4 in C-PCM water, in PySCF, 2 runs (3 to 8 atoms): 5 to 77 s each on 4 vCPUs (AMD EPYC).", "def2-TZVPD single points in PySCF, in four functionals in SMD water, and in ωB97M-V also in C-PCM and a vacuum, 9 runs (3 to 24 atoms): 11 to 815 s each on 4 vCPUs (AMD EPYC, Intel Xeon).", "vibrations by B3LYP-D4 in C-PCM water, in PySCF, 2 runs (19 to 24 atoms): 291 to 1,026 s each on 16 vCPUs (AMD EPYC, Intel Xeon).", "a search of outer waters by a learned potential (OrbMol-v2, with a cheap continuum), 7 runs (44 to 60 atoms): 689 to 1,181 s each on 32 vCPUs (AMD EPYC, Intel Xeon).", "relaxation with outer waters by B3LYP-D4 in C-PCM water, in PySCF, 7 runs (44 to 60 atoms): 279 to 1,029 s each on 16 vCPUs (AMD EPYC, Intel Xeon).", "vibrations with outer waters by B3LYP-D4 in C-PCM water, in PySCF, 12 runs (44 to 60 atoms): 1,259 to 2,667 s each on 32 vCPUs (AMD EPYC, Intel Xeon).", "def2-TZVPD single points in PySCF, in three functionals in SMD water, 6 runs (44 to 55 atoms): 556 to 1,044 s each on 16 vCPUs (AMD EPYC, Intel Xeon).", "def2-TZVPD single points in PySCF, in three functionals in SMD water (60 atoms): 1,229 s on 32 vCPUs (Intel Xeon)."]}